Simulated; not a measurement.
{"formula": "PdPtTeO6", "space_group": "P-31c", "property": "effective masses", "method": {"name": "r²SCAN without spin–orbit coupling or phonons, as the bare bands' conductivity masses, averaged over each edge's carriers at 300 K", "program": "The DFT code and BoltzTraP2 26.3.1", "known_error": "We have no test on magnets or on bands as narrow as its holes', whose masses depend strongly on the functional, and whose real carriers often hop as small polarons."}, "notes": ["A carrier's mass is the harmonic mean over directions.", "The distance to the next band is the least at one k-point, among the states within 0.1 eV of the edge.", "Spin–orbit coupling on its heavy atoms can change the masses markedly.", "The moments are held in their order, which a real crystal may have lost at 300 K. Another order, even of nearly the same energy, can halve or double a heavy mass.", "The remaining notes are on the crystal's structure and ground state.", "r²SCAN can choose the wrong magnetic order, or give one to a crystal that really has none."], "caution": "Some of these results are doubtful; see the notes after them.", "values": {"electron_mass_mₑ": 1.5, "electron_masses_by_direction_mₑ": {"in the ab plane": 1.3, "along c": 2.5}, "electron_density_of_states_mass_mₑ": 4.9, "effective_density_of_conduction_states_at_300_K_per_cm3": 2.7e+20, "conduction_bottom_at": "L", "distance_to_the_next_conduction_band_of_its_spin_eV": 0.2, "hole_mass_mₑ": 4.3, "hole_masses_by_direction_mₑ": {"in the ab plane": 3.9, "along c": 5.8}, "hole_density_of_states_mass_mₑ": 14, "effective_density_of_valence_states_at_300_K_per_cm3": 1.3e+21, "valence_top_at": "L", "distance_to_the_next_valence_band_of_its_spin_eV": 0.0}, "structure": {"cell": {"a": 5.194, "c": 9.192}, "sites": [["Pd", "2b", 0, 0, 0], ["Pt", "2c", "1/3", "2/3", 0.25], ["Te", "2d", "2/3", "1/3", 0.25], ["O", "12i", 0.008, 0.3622, 0.6345]], "relaxed_in": "r²SCAN", "starting_structure": "a calculated one from the Alexandria database"}, "ground_state": {"method": "r²SCAN", "program": "dft", "energy_above_hull_meV_per_atom": 16, "magnetic_order": "antiferromagnetic"}, "notes_on_the_results": {"notes": ["The gap of these bands, 1.25 eV, is well under HSE06's, 2.66, so their edges may be other states than the real ones, or have other shapes.", "The remaining notes are on the crystal's structure and ground state.", "Without a U, the gap in r²SCAN of a compound with moments on an open d shell can be several times too narrow."]}, "run_times": {"this_property": ["r²SCAN single point with band energies, 6 runs (18 atoms, 196 k-points, spin-polarised): from 17 s (bands at 1 k-point) to 42 s (bands at 320 k-points) on 16 vCPUs (AMD EPYC), summing to 2.9 min.", "BoltzTraP2, band interpolation and Boltzmann transport (18 atoms, 14 bands, 569 irreducible k-points): 15 s on 4 vCPUs (AMD EPYC).", "Together these used 47 vCPU-minutes."]}}